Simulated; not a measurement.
{"formula": "CaMg2CrN4", "space_group": "Pmn2_1", "property": "Pockels effect", "method": {"name": "r²SCAN perturbation theory for χ⁽²⁾, the Raman tensors, the Born charges and the vibrations at Γ, in a clamped cell at 0 K and at low optical frequency", "program": "The DFT code, with our own scripts for combining those by Veithen, Gonze and Ghosez's formula", "known_error": "In our tests on ten bulk crystals with gaps over 1.5 eV in r²SCAN, a main entry was typically 16% from the measured one and 0.6 to 1.3 times it, but three or four times off against films of AlN and GaN, and other entries were rougher."}, "notes": ["r is in Voigt's notation, with x, y and z along a, b and c. Symmetry gives the entries that aren't listed, and all change sign in the inverted crystal.", "Each largest value is over all polarisations of the light and directions of the field. The field's sense, which isn't given, is the one that makes r positive, and its parts' signs follow that.", "A field E changes the refractive index n by −n³rE/2.", "The remaining notes are on the crystal's structure and ground state.", "The gap in r²SCAN is typically 20 to 30% too narrow, by our tests."], "values": {"largest_r_pm_per_V": 1.83, "largest_n3r_pm_per_V": 23.4, "largest_n3r_over_the_permittivity_along_the_field_pm_per_V": 1.81, "of_the_largest_r": {"light_polarised": "along c", "field": "along c", "electrons_part_pm_per_V": 1.67, "ions_part_pm_per_V": 0.16, "clamped_permittivity_along_the_field": 13.0, "vibrations_that_give_most": [{"frequency_cm-1": 740, "part_pm_per_V": -0.78, "kinetic_energy": "71% on N and 29% on Cr"}, {"frequency_cm-1": 204, "part_pm_per_V": 0.66, "kinetic_energy": "43% on Ca, 29% on Cr and 22% on N"}, {"frequency_cm-1": 305, "part_pm_per_V": -0.32, "kinetic_energy": "57% on Mg, 19% on N, 12% on Cr and 12% on Ca"}]}, "r_pm_per_V": {"r33": 1.83, "r13": -1.12, "r51": -0.77, "r23": -0.11, "r42": 0.02}, "electrons_parts_pm_per_V": {"r33": 1.67, "r13": -1.1, "r51": -1.11, "r23": -0.33, "r42": -0.32}, "ions_parts_pm_per_V": {"r33": 0.16, "r13": -0.03, "r51": 0.34, "r23": 0.22, "r42": 0.35}, "refractive_indices_for_light_polarised": {"along a": 2.356, "along b": 2.297, "along c": 2.339}}, "structure": {"cell": {"a": 7.018, "b": 5.681, "c": 5.235}, "sites": [["Ca", "2a", 0, 0.1529, 0], ["Mg", "4b", 0.2442, 0.3312, 0.4818], ["Cr", "2a", 0, 0.8096, 0.4691], ["N", "2a", 0, 0.1183, 0.5249], ["N", "2a", 0, 0.7686, 0.1426], ["N", "4b", 0.202, 0.6775, 0.5906]], "relaxed_in": "r²SCAN", "starting_structure": "a calculated one from the Alexandria database"}, "ground_state": {"method": "r²SCAN", "program": "dft", "energy_above_hull_meV_per_atom": 24, "magnetic_order": "none"}, "notes_on_the_results": {"notes": ["The electrons' response keeps r²SCAN's own gap, which is about 2.0 eV on its k-mesh, though a mesh can miss the band edges. The cell is clamped, as above its acoustic resonances, so the part that a piezoelectric strain adds is left out.", "The product n³r is largest for about the same light and field as r.", "The ratio of n³r to the clamped permittivity along the field is largest for about the same light and field as r."]}, "run_times": {"this_property": ["r²SCAN DFPT Raman tensors and χ⁽²⁾ with their ground state (16 atoms, 80 k-points, further k-points of its own for the field's response): 67 s on 16 vCPUs (Intel Xeon).", "r²SCAN DFPT Γ-point phonons, permittivity and Born charges with their ground state (16 atoms, 72 k-points, further k-points of its own for the field's response): 62 s on 16 vCPUs (Intel Xeon).", "Together these used 34 vCPU-minutes."]}}